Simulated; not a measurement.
{"formula": "Ba3HfV2O9", "space_group": "C2", "property": "Bader charges", "method": {"name": "r²SCAN+U (U = 1 eV on V), with Bader's analysis of the density", "program": "our DFT code", "known_error": "In our tests on over 100 crystals, our DFT code's and VASP's mean charges of an element differed by 0.01 e in the median, and by about 0.3 e at most, in perchlorates, where our DFT code's match a calculation with all the electrons."}, "notes": ["Sites are numbered by element in the order of the structure's list, and are given only where an element's atoms differ by 0.05 e or more.", "A Bader charge is not an oxidation state: in a salt it's usually smaller, and in an alloy it also counts how the atoms share the space.", "Our own script averages the atoms' charges, and gives any maximum of the density on a bond between two like atoms of a non-metal or metalloid to those atoms.", "The values leave out spin–orbit coupling.", "The remaining notes are on the crystal's structure and ground state.", "r²SCAN+U can choose the wrong magnetic order, or give one to a crystal that really has none.", "A U can give moments to a compound with one d electron that really has none, as it does the metal SrVO₃, and VO₂, whose ions really pair.", "With a U, an order of the d orbitals can distort a crystal far more than it really does."], "caution": "The crystal's structure or ground state is in some doubt; see the notes after the results.", "values": {"mean_charges_e": {"Ba": 1.58, "Hf": 2.64, "V": 2.19, "O": -1.31}, "charges_of_unlike_sites_e": {"O1": -1.3, "O2": -1.32, "O3": -1.34, "O4": -1.36, "O5": -1.22}, "mean_basin_volumes_Å3": {"Ba": 20.7, "Hf": 9.8, "V": 7.1, "O": 12.4}}, "structure": {"cell": {"a": 9.93, "b": 5.694, "c": 7.002, "beta": 90.55}, "sites": [["Ba", "2a", 0, 0, 0], ["Ba", "4c", 0.1668, 0.4994, 0.328], ["Hf", "2b", 0, 0.998, 0.5], ["V", "4c", 0.1633, 0.49, 0.8342], ["O", "2a", 0, 0.5068, 0], ["O", "4c", 0.0836, 0.2579, 0.6727], ["O", "4c", 0.0883, 0.7419, 0.6778], ["O", "4c", 0.171, 0.9999, 0.3314], ["O", "4c", 0.2457, 0.2853, 0.9914]], "relaxed_in": "r²SCAN+U (U = 1 eV on V)", "starting_structure": "a calculated one from the Alexandria database"}, "ground_state": {"method": "r²SCAN+U", "program": "our DFT code", "energy_above_hull_meV_per_atom": 50, "magnetic_order": "antiferromagnetic"}, "notes_on_the_results": {"notes": ["The remaining notes are on the crystal's structure and ground state.", "The crystal's relaxation began in space group P-3m1 with 15 atoms in the primitive cell, and didn't keep that symmetry.", "The lowest calculated mixture of competing phases rests on the fitted energy of V, with which that metal's compounds are usually off by 0.1 eV for each of its atoms, and seldom by over 0.3. Alloys and other metal-rich compounds of V are left out in r²SCAN+U, and one of them might lower the mixture."]}, "run_times": {"this_property": ["Our DFT code, r²SCAN+U single point with Bader charges (30 atoms, 128 k-points, spin-polarised): 3.6 min on 16 vCPUs (AMD EPYC)."]}}